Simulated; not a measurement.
{"molecule": "PFBr2", "what": "The cross section and rate for the ionisation of dibromofluorophosphine by electrons, with its polarisability, in the gas", "formula": "Br2FP", "about": "Each species is calculated as one molecule in vacuum, in its lowest form found. Molecules are chosen to fill series, and some have never been made.", "series": ["The ions of MFBr2, in the gas", "The ions of PBr2X, in the gas", "The ions of PFX2, in the gas", "The ions of PF₃₋ₙBrₙ, in the gas", "The ions of PFBrₙ, in the gas"], "method": {"structure": "The lowest form found of the neutral, a singlet, from starts that the learned potential OrbMol-v2 proposed. It was relaxed in ωB97X-D3(BJ), in PySCF.", "cross_section": "The binary-encounter-Bethe (BEB) model of Kim and Rudd (Phys. Rev. A 50, 3954), a formula with no fitted constant, on the binding and kinetic energies of Hartree–Fock orbitals from PySCF 2.15.1. Those are in def2-TZVP. The level with the largest share (94%) of the orbital that ωB97X-D3(BJ)'s ion lacks is moved to ωB97M-V's vertical ionisation energy, as is any that lies above that, and the others keep Hartree–Fock's energies, which are often too deep. The rates depend strongly on those levels, so they're rougher than the peak. It's the total over all the ions that a collision gives, but leaves out excitation followed by autoionisation. Orbitals of like energies are listed together. Atoms beyond Ne have that basis uncontracted, and SBKJC core potentials, after Huo and Kim (Chem. Phys. Lett. 319, 576). Ionisation from those cores is left out.", "on_G₀W₀'s_levels": "The same sum, on ωB97X-D3(BJ)'s orbitals in that basis, with their binding energies from PySCF's G₀W₀ (density-fitted, by analytic continuation), and with no level moved. Each estimates a band of the photoelectron spectrum, without spin–orbit coupling, though beyond about 20 eV a real band often breaks up into satellites. Levels that DFT puts deeper than 40 eV only keep DFT's energies, and are marked so. A level's make-up is Löwdin's, in the free atoms' orbitals.", "dipole_and_polarisability": "ωB97M-V without its VV10 term, in PySCF, with all electrons in x2c-TZVPPall and diffuse functions. The polarisability is the electronic part alone, from the dipole in small static fields."}, "checks_against_measurements": ["On 13 measured peak cross sections of main-group molecules (etchants, CO2 and halides of Si, Ga, Ge and Sn), BEB on Hartree–Fock's levels is off by a mean of 1.54 Å² (20.6%), and it misses the limits that were set beforehand (20% in values, 50% in their differences, and 85% of those with the right sign). Its mean signed error is -9.8%, and its largest is 3.71 Å². Its differences between related molecules are 38% off, and 10 of the 11 that are clearly not zero have the right sign. On those 13, BEB on G₀W₀'s levels is off by 22.7%, and misses the limits too. On 7 more (alcohols, oxides of nitrogen and C2H2), which are too few to judge, the two are off by 12.5% and 20.6%, or 16.1% and 19.5% with a rough value for SiMe4.", "The rates, and the cross sections away from the peak, aren't checked.", "On 240 measured photoelectron bands up to 20 eV, of 50 small closed-shell molecules with no metal (matched in order), G₀W₀ is off by a mean of 0.24 eV (1.6%) and at most 1.0 eV, which passes the limit of 3% that was set beforehand. On 58 measured first bands of closed shells, many with heavy atoms, G₀W₀ is off by a mean of 0.15 eV (1.3%) and at most 0.5 eV, which passes the limit of 3% that was set beforehand. Radicals' aren't checked.", "On 16 measured polarisabilities (of hydrides, halides, three metallocenes and OsO4), ωB97M-V is off by a mean of 0.31 Å³ (3.6%), which passes the limit of 6% that was set beforehand, as do its trends. Its mean signed error is -2.2%, and its largest is 0.93 Å³. Its differences between related molecules are 11% off, and 23 of the 23 that are clearly not zero have the right sign."], "vertical_ionisation_energy_eV": {"ωB97M-V": 10.28, "PBE0-D3(BJ)": 10.14, "r²SCAN-D4": 10.03, "B2GP-PLYP-D3(BJ)": 10.22, "CCSD(T)": 10.32}, "Hartree–Fock_orbitals_[binding_eV,kinetic_eV,electrons]": [[10.7, 22.0, 2, "moved to the ionisation energy"], [11.4, 19.7, 2], [11.9, 19.6, 2], [12.5, 19.8, 2], [13.5, 19.3, 2], [14.4, 24.5, 2], [18.3, 39.0, 2], [19.7, 76.4, 4], [23.3, 51.2, 2], [28.6, 13.7, 2], [29.9, 13.5, 2], [45.0, 100.3, 2], [716.8, 1013.4, 2]], "BEB_cross_section_Å²": {"12 eV": 0.34, "15 eV": 1.88, "20 eV": 4.5, "30 eV": 8.0, "50 eV": 10.7, "70 eV": 11.2, "100 eV": 10.7, "200 eV": 8.35, "500 eV": 4.84, "1000 eV": 2.92}, "its_peak": {"eV": 70, "Å²": 11.2}, "BEB_rate_coefficient_for_Maxwellian_electrons_m³_per_s": {"kT = 2 eV": {"value": 2.6e-16, "with_the_methods'_highest_and_lowest_ionisation_energies": [2.6e-16, 2.9e-16]}, "kT = 3 eV": {"value": 2.4e-15, "with_the_methods'_highest_and_lowest_ionisation_energies": [2.3e-15, 2.5e-15]}, "kT = 5 eV": {"value": 1.6e-14, "with_the_methods'_highest_and_lowest_ionisation_energies": [1.6e-14, 1.6e-14]}, "kT = 10 eV": {"value": 8.1e-14, "with_the_methods'_highest_and_lowest_ionisation_energies": [8.1e-14, 8.2e-14]}}, "on_G₀W₀'s_levels": {"G₀W₀_levels_[binding_eV,kinetic_eV,electrons,make-up]": [[10.4, 24.0, 2, "54% Br 4p, 25% P 3p"], [10.9, 19.9, 2, "99% Br 4p"], [11.3, 20.8, 2, "98% Br 4p"], [11.9, 21.8, 2, "89% Br 4p"], [12.7, 22.6, 2, "71% Br 4p"], [13.6, 31.6, 2, "63% Br 4p"], [16.8, 60.5, 2, "63% F 2p"], [17.1, 59.1, 2, "61% F 2p"], [17.2, 67.9, 2, "77% F 2p"], [20.7, 44.3, 2, "39% F 2p, 28% P 3s"], [24.8, 13.9, 2, "89% Br 4s"], [25.8, 13.9, 2, "72% Br 4s"], [38.4, 99.5, 2, "84% F 2s"], [675.0, 1012.8, 2, "100% F 1s", "DFT's"]], "BEB_cross_section_Å²": {"12 eV": 0.491, "15 eV": 2.3, "20 eV": 5.17, "30 eV": 9.01, "50 eV": 11.9, "70 eV": 12.3, "100 eV": 11.8, "200 eV": 9.16, "500 eV": 5.29, "1000 eV": 3.19}, "its_peak": {"eV": 68, "Å²": 12.3}, "BEB_rate_coefficient_for_Maxwellian_electrons_m³_per_s": {"kT = 2 eV": 3.3e-16, "kT = 3 eV": 2.8e-15, "kT = 5 eV": 1.8e-14, "kT = 10 eV": 9.2e-14}, "agreement": "Its first level, at 10.36 eV, is within 1% of ωB97M-V's vertical ionisation energy without its spin–orbit shift. Its peak is 10% above that on Hartree–Fock's levels, and its rate at kT = 3 eV is 20% above theirs."}, "in_ωB97M-V": {"dipole_moment_D": 0.72, "mean_polarisability_Å³": 10.6}, "atoms_in_ωB97X-D3(BJ)_Å": "P 0.000 0.000 0.000; F 1.330 -0.752 -0.424; Br 0.835 2.013 0.346; Br -0.157 -0.726 2.078", "run_times": ["ωB97X-D3(BJ) relaxations of a neutral species, with its vibrations, and its single points in four functionals and with spin–orbit coupling, and its ions at that structure, its Hartree–Fock orbitals and its dipole in small fields, in PySCF (4 atoms): 407 s on 4 vCPUs (AMD EPYC).", "ωB97X-D3(BJ) single points of a neutral and its cation, with the neutral's Hartree–Fock orbitals and G0W0 levels, in PySCF (4 atoms): 66 s on 4 vCPUs (Intel Xeon)."]}